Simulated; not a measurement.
{"series": "Core levels of the products of the adsorption of compounds of Al on bare Ge(100), with buckled dimers (p(2×2))", "what_changes": "the ligands", "about": "These values are gathered from the members' own records, and the series may have further members that aren't given here. A pair of members is compared in the methods that have both. The methods disagree on it if two put it in opposite orders, each by more than any stated margin, and it's otherwise too close to tell if one is within that margin. Signs are counted likewise. A percentage is null where the mean size is within the margin. Agreement between methods doesn't show that they're right.", "quantities": [{"quantity": "Al 2p3/2 binding energy from the clean face's vacuum level, in eV", "methods_and_checks": ["Plane-wave PAW DFT in VASP 6.6.1, as the difference of total energies with and without a core hole, corrected on a surface for the hole's periodic images. Each functional takes the same structure, which r²SCAN+rVV10 in our DFT code relaxed, mostly from a learned potential's proposal. Each element's binding energies are tied to one measured line, so the functionals' agreement on their size shows little, and it's their changes between members that test them. The runs have a frozen core, and on our test molecules r²SCAN's 2p shifts of Al, Si, P and S were on average 6 to 7% larger than all-electron PySCF's, by up to 0.6 eV, and some metals' were off by as large a share or more. A small shift whose initial- and final-state parts nearly cancel can be off by a larger one. A member with unlike atoms of an element gives the sort that its note names. Unless the quantity names an element, that atom can be of another element from one member to the next, as the one that binds comes first. Outside metals each face has its own zero, its vacuum level, so a change of binding energy between faces includes that of their potentials, and spectra wouldn't show it as it stands. Members can differ in their site and coverage, and their own records have the known errors."], "members": [{"member": "AlMe2Cl", "note": "2p3/2 of Al in CH3AlCl, bonded to C and Cl, and to 2 Ge of the surface; its sort is unchecked against measurements", "r²SCAN": 77.79, "HSE06": 77.71, "PBEsol": 77.69}, {"member": "AlMe3", "note": "2p3/2 of Al in C2H6Al, bonded to 2 C, and to Ge of the surface; its sort is unchecked against measurements", "r²SCAN": 77.94, "HSE06": 77.91, "PBEsol": 77.84}, {"member": "AlEt3", "note": "2p3/2 of Al in C4H10Al, bonded to 2 C, and to Ge of the surface; its sort is unchecked against measurements", "r²SCAN": 77.81, "HSE06": 77.79, "PBEsol": 77.71}], "agreement": {"margin": 0.1, "all methods": {"on_each_member's_sign": {"agree": 3, "disagree": 0}, "on_each_pair's_order": {"agree": 2, "disagree": 0, "too_close_to_tell": 1}}, "HSE06 against r²SCAN": {"on_each_member's_sign": {"agree": 3, "disagree": 0}, "on_each_pair's_order": {"agree": 2, "disagree": 0, "too_close_to_tell": 1}, "mean_difference": -0.0433, "mean_absolute_difference_as_percent_of_the_mean_size": 0.1, "mean_absolute_difference_in_changes_between_members_as_percent_of_their_mean_size": null}, "PBEsol against r²SCAN": {"on_each_member's_sign": {"agree": 3, "disagree": 0}, "on_each_pair's_order": {"agree": 2, "disagree": 0, "too_close_to_tell": 1}, "mean_difference": -0.1, "mean_absolute_difference_as_percent_of_the_mean_size": 0.1, "mean_absolute_difference_in_changes_between_members_as_percent_of_their_mean_size": null}}}, {"quantity": "shift of the named atom's line from the free molecule's, in eV", "methods_and_checks": ["Plane-wave PAW DFT in VASP 6.6.1, as the difference of total energies with and without a core hole, corrected on a surface for the hole's periodic images. Each functional takes the same structure, which r²SCAN+rVV10 in our DFT code relaxed, mostly from a learned potential's proposal. Each element's binding energies are tied to one measured line, so the functionals' agreement on their size shows little, and it's their changes between members that test them. The runs have a frozen core, and on our test molecules r²SCAN's 2p shifts of Al, Si, P and S were on average 6 to 7% larger than all-electron PySCF's, by up to 0.6 eV, and some metals' were off by as large a share or more. A small shift whose initial- and final-state parts nearly cancel can be off by a larger one. A member with unlike atoms of an element gives the sort that its note names. Unless the quantity names an element, that atom can be of another element from one member to the next, as the one that binds comes first. Outside metals each face has its own zero, its vacuum level, so a change of binding energy between faces includes that of their potentials, and spectra wouldn't show it as it stands. Members can differ in their site and coverage, and their own records have the known errors."], "members": [{"member": "AlMe2Cl", "note": "2p3/2 of Al in CH3AlCl, bonded to C and Cl, and to 2 Ge of the surface; counted from free AlMe2Cl's Al bonded to 2 C and Cl; its sort is unchecked against measurements", "r²SCAN": -2.67, "HSE06": -2.72, "PBEsol": -2.68}, {"member": "AlMe3", "note": "2p3/2 of Al in C2H6Al, bonded to 2 C, and to Ge of the surface; counted from free AlMe3's Al bonded to 3 C; its sort is unchecked against measurements", "r²SCAN": -1.4, "HSE06": -1.4, "PBEsol": -1.48}, {"member": "AlEt3", "note": "2p3/2 of Al in C4H10Al, bonded to 2 C, and to Ge of the surface; counted from free AlEt3's Al bonded to 3 C; its sort is unchecked against measurements", "r²SCAN": -1.1, "HSE06": -1.09, "PBEsol": -1.17}], "agreement": {"margin": 0.1, "all methods": {"on_each_member's_sign": {"agree": 3, "disagree": 0}, "on_each_pair's_order": {"agree": 3, "disagree": 0}}, "HSE06 against r²SCAN": {"on_each_member's_sign": {"agree": 3, "disagree": 0}, "on_each_pair's_order": {"agree": 3, "disagree": 0}, "mean_difference": -0.0133, "mean_absolute_difference_as_percent_of_the_mean_size": 1.2, "mean_absolute_difference_in_changes_between_members_as_percent_of_their_mean_size": 3.8}, "PBEsol against r²SCAN": {"on_each_member's_sign": {"agree": 3, "disagree": 0}, "on_each_pair's_order": {"agree": 3, "disagree": 0}, "mean_difference": -0.0533, "mean_absolute_difference_as_percent_of_the_mean_size": 3.1, "mean_absolute_difference_in_changes_between_members_as_percent_of_their_mean_size": 4.5}}}, {"quantity": "C 1s binding energy from the clean face's vacuum level, in eV", "methods_and_checks": ["Plane-wave PAW DFT in VASP 6.6.1, as the difference of total energies with and without a core hole, corrected on a surface for the hole's periodic images. Each functional takes the same structure, which r²SCAN+rVV10 in our DFT code relaxed, mostly from a learned potential's proposal. Each element's binding energies are tied to one measured line, so the functionals' agreement on their size shows little, and it's their changes between members that test them. The runs have a frozen core, and on our test molecules r²SCAN's 2p shifts of Al, Si, P and S were on average 6 to 7% larger than all-electron PySCF's, by up to 0.6 eV, and some metals' were off by as large a share or more. A small shift whose initial- and final-state parts nearly cancel can be off by a larger one. A member with unlike atoms of an element gives the sort that its note names. Unless the quantity names an element, that atom can be of another element from one member to the next, as the one that binds comes first. Outside metals each face has its own zero, its vacuum level, so a change of binding energy between faces includes that of their potentials, and spectra wouldn't show it as it stands. Members can differ in their site and coverage, and their own records have the known errors."], "members": [{"member": "AlMe2Cl", "note": "1s of C in CH3, bonded to 3 H, and to Ge of the surface; its sort is unchecked against measurements", "r²SCAN": 288.43, "HSE06": 288.41, "PBEsol": 288.43}, {"member": "AlMe3", "note": "1s of C in CH3, bonded to 3 H, and to Ge of the surface; its sort is unchecked against measurements", "r²SCAN": 288.57, "HSE06": 288.56, "PBEsol": 288.59}, {"member": "AlEt3", "note": "1s of C in C2H5, bonded to 2 H and C, and to Ge of the surface; its sort is unchecked against measurements", "r²SCAN": 288.64, "HSE06": 288.63, "PBEsol": 288.69}], "agreement": {"margin": 0.1, "all methods": {"on_each_member's_sign": {"agree": 3, "disagree": 0}, "on_each_pair's_order": {"agree": 2, "disagree": 0, "too_close_to_tell": 1}}, "HSE06 against r²SCAN": {"on_each_member's_sign": {"agree": 3, "disagree": 0}, "on_each_pair's_order": {"agree": 2, "disagree": 0, "too_close_to_tell": 1}, "mean_difference": -0.0133, "mean_absolute_difference_as_percent_of_the_mean_size": 0.0, "mean_absolute_difference_in_changes_between_members_as_percent_of_their_mean_size": 4.8}, "PBEsol against r²SCAN": {"on_each_member's_sign": {"agree": 3, "disagree": 0}, "on_each_pair's_order": {"agree": 2, "disagree": 0, "too_close_to_tell": 1}, "mean_difference": 0.0233, "mean_absolute_difference_as_percent_of_the_mean_size": 0.0, "mean_absolute_difference_in_changes_between_members_as_percent_of_their_mean_size": 23.8}}}, {"quantity": "shift from the substrate's own line, of a surface atom that the species has changed, in eV", "methods_and_checks": ["Plane-wave PAW DFT in VASP 6.6.1, as the difference of total energies with and without a core hole, corrected on a surface for the hole's periodic images. Each functional takes the same structure, which r²SCAN+rVV10 in our DFT code relaxed, mostly from a learned potential's proposal. Each element's binding energies are tied to one measured line, so the functionals' agreement on their size shows little, and it's their changes between members that test them. The runs have a frozen core, and on our test molecules r²SCAN's 2p shifts of Al, Si, P and S were on average 6 to 7% larger than all-electron PySCF's, by up to 0.6 eV, and some metals' were off by as large a share or more. A small shift whose initial- and final-state parts nearly cancel can be off by a larger one. A member with unlike atoms of an element gives the sort that its note names. Unless the quantity names an element, that atom can be of another element from one member to the next, as the one that binds comes first. Outside metals each face has its own zero, its vacuum level, so a change of binding energy between faces includes that of their potentials, and spectra wouldn't show it as it stands. Members can differ in their site and coverage, and their own records have the known errors."], "members": [{"member": "AlMe2Cl", "note": "3d5/2 of surface Ge bonded to 3 Ge, and to C of the species; its sort is unchecked against measurements", "r²SCAN": 0.03, "HSE06": 0.05, "PBEsol": 0.02}, {"member": "AlMe3", "note": "3d5/2 of surface Ge bonded to 3 Ge, and to C of the species; its sort is unchecked against measurements", "r²SCAN": -0.05, "HSE06": -0.03, "PBEsol": -0.05}, {"member": "AlEt3", "note": "3d5/2 of surface Ge bonded to 3 Ge, and to C of the species; its sort is unchecked against measurements", "r²SCAN": -0.09, "HSE06": -0.07, "PBEsol": -0.08}], "agreement": {"margin": 0.1, "all methods": {"on_each_member's_sign": {"agree": 0, "disagree": 0, "too_close_to_tell": 3}, "on_each_pair's_order": {"agree": 0, "disagree": 0, "too_close_to_tell": 3}}, "HSE06 against r²SCAN": {"on_each_member's_sign": {"agree": 0, "disagree": 0, "too_close_to_tell": 3}, "on_each_pair's_order": {"agree": 1, "disagree": 0, "too_close_to_tell": 2}, "mean_difference": 0.02, "mean_absolute_difference_as_percent_of_the_mean_size": null, "mean_absolute_difference_in_changes_between_members_as_percent_of_their_mean_size": null}, "PBEsol against r²SCAN": {"on_each_member's_sign": {"agree": 0, "disagree": 0, "too_close_to_tell": 3}, "on_each_pair's_order": {"agree": 0, "disagree": 0, "too_close_to_tell": 3}, "mean_difference": 0.0, "mean_absolute_difference_as_percent_of_the_mean_size": null, "mean_absolute_difference_in_changes_between_members_as_percent_of_their_mean_size": null}}}]}